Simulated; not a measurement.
{"series": "Core levels after adsorption of MoO2Cl2 on hexagonal La₂O₃(0001)", "what_changes": "how the surface is ended", "about": "These values are gathered from the members' own records, and the series may have further members that aren't given here. A pair of members is compared in the methods that have both. The methods disagree on it if two put it in opposite orders, each by more than any stated margin, and it's otherwise too close to tell if one is within that margin. Signs are counted likewise. A percentage is null where the mean size is within the margin. Agreement between methods doesn't show that they're right.", "quantities": [{"quantity": "Mo 3d5/2 binding energy from the clean face's vacuum level, in eV", "methods_and_checks": ["Plane-wave PAW DFT in VASP 6.6.1, as the difference of total energies with and without a core hole, corrected on a surface for the hole's periodic images. Each functional takes the same structure, which r²SCAN+rVV10 in our DFT code relaxed, mostly from a learned potential's proposal. Each element's binding energies are tied to one measured line, so the functionals' agreement on their size shows little, and it's their changes between members that test them. The runs have a frozen core, and on our test molecules r²SCAN's 2p shifts of Al, Si, P and S were on average 6 to 7% larger than all-electron PySCF's, by up to 0.6 eV, and some metals' were off by as large a share or more. A small shift whose initial- and final-state parts nearly cancel can be off by a larger one. A member with unlike atoms of an element gives the sort that its note names. Unless the quantity names an element, that atom can be of another element from one member to the next, as the one that binds comes first. Outside metals each face has its own zero, its vacuum level, so a change of binding energy between faces includes that of their potentials, and spectra wouldn't show it as it stands. Members can differ in their site and coverage, and their own records have the known errors."], "members": [{"member": "bare hexagonal La₂O₃(0001)", "note": "3d5/2 of Mo in MoO2Cl2, bonded to 2 O and 2 Cl, and to O of the surface; its own record has a doubt; its sort is unchecked against measurements. Its energy was slow to settle, as La₂O₃'s is without a hole too. Its values, but for PBEsol's, are from a second start, which stops sooner, with less transfer of electrons, and where a transfer is real the first may be the better.", "PBEsol": 236.48}, {"member": "hydroxylated hexagonal La₂O₃(0001), with 10.0 OH per nm²", "note": "3d5/2 of Mo in MoO2Cl2, bonded to 2 O and 2 Cl, and to 2 O of the surface; its own record has a doubt; its sort is unchecked against measurements. Its energy was slow to settle, as La₂O₃'s is without a hole too. Its values, but for PBEsol's, are from a second start, which stops sooner, with less transfer of electrons, and where a transfer is real the first may be the better.", "r²SCAN": 235.96, "PBEsol": 235.44}]}, {"quantity": "shift from free MoO2Cl2's Mo bonded to 2 O and 2 Cl, in eV", "methods_and_checks": ["Plane-wave PAW DFT in VASP 6.6.1, as the difference of total energies with and without a core hole, corrected on a surface for the hole's periodic images. Each functional takes the same structure, which r²SCAN+rVV10 in our DFT code relaxed, mostly from a learned potential's proposal. Each element's binding energies are tied to one measured line, so the functionals' agreement on their size shows little, and it's their changes between members that test them. The runs have a frozen core, and on our test molecules r²SCAN's 2p shifts of Al, Si, P and S were on average 6 to 7% larger than all-electron PySCF's, by up to 0.6 eV, and some metals' were off by as large a share or more. A small shift whose initial- and final-state parts nearly cancel can be off by a larger one. A member with unlike atoms of an element gives the sort that its note names. Unless the quantity names an element, that atom can be of another element from one member to the next, as the one that binds comes first. Outside metals each face has its own zero, its vacuum level, so a change of binding energy between faces includes that of their potentials, and spectra wouldn't show it as it stands. Members can differ in their site and coverage, and their own records have the known errors."], "members": [{"member": "bare hexagonal La₂O₃(0001)", "note": "3d5/2 of Mo in MoO2Cl2, bonded to 2 O and 2 Cl, and to O of the surface; counted from free MoO2Cl2's Mo bonded to 2 O and 2 Cl; its own record has a doubt; its sort is unchecked against measurements. Its energy was slow to settle, as La₂O₃'s is without a hole too. Its values, but for PBEsol's, are from a second start, which stops sooner, with less transfer of electrons, and where a transfer is real the first may be the better.", "PBEsol": -2.66}, {"member": "hydroxylated hexagonal La₂O₃(0001), with 10.0 OH per nm²", "note": "3d5/2 of Mo in MoO2Cl2, bonded to 2 O and 2 Cl, and to 2 O of the surface; counted from free MoO2Cl2's Mo bonded to 2 O and 2 Cl; its own record has a doubt; its sort is unchecked against measurements. Its energy was slow to settle, as La₂O₃'s is without a hole too. Its values, but for PBEsol's, are from a second start, which stops sooner, with less transfer of electrons, and where a transfer is real the first may be the better.", "r²SCAN": -3.65, "PBEsol": -3.71}]}, {"quantity": "Cl 2p3/2 binding energy from the clean face's vacuum level, in eV", "methods_and_checks": ["Plane-wave PAW DFT in VASP 6.6.1, as the difference of total energies with and without a core hole, corrected on a surface for the hole's periodic images. Each functional takes the same structure, which r²SCAN+rVV10 in our DFT code relaxed, mostly from a learned potential's proposal. Each element's binding energies are tied to one measured line, so the functionals' agreement on their size shows little, and it's their changes between members that test them. The runs have a frozen core, and on our test molecules r²SCAN's 2p shifts of Al, Si, P and S were on average 6 to 7% larger than all-electron PySCF's, by up to 0.6 eV, and some metals' were off by as large a share or more. A small shift whose initial- and final-state parts nearly cancel can be off by a larger one. A member with unlike atoms of an element gives the sort that its note names. Unless the quantity names an element, that atom can be of another element from one member to the next, as the one that binds comes first. Outside metals each face has its own zero, its vacuum level, so a change of binding energy between faces includes that of their potentials, and spectra wouldn't show it as it stands. Members can differ in their site and coverage, and their own records have the known errors."], "members": [{"member": "bare hexagonal La₂O₃(0001)", "note": "2p3/2 of Cl in MoO2Cl2, bonded to Mo, and to La of the surface; its own record has a doubt; its sort is unchecked against measurements. Its energy was slow to settle, as La₂O₃'s is without a hole too.", "r²SCAN": 203.21, "HSE06": 203.3, "PBEsol": 203.22}, {"member": "hydroxylated hexagonal La₂O₃(0001), with 10.0 OH per nm²", "note": "2p3/2 of Cl in MoO2Cl2, bonded to Mo, and to La of the surface; its own record has a doubt; its sort is unchecked against measurements. Its energy was slow to settle, as La₂O₃'s is without a hole too.", "r²SCAN": 201.88, "HSE06": 201.91, "PBEsol": 201.9}], "agreement": {"margin": 0.1, "all methods": {"on_each_member's_sign": {"agree": 2, "disagree": 0}, "on_each_pair's_order": {"agree": 1, "disagree": 0}}, "HSE06 against r²SCAN": {"on_each_member's_sign": {"agree": 2, "disagree": 0}, "on_each_pair's_order": {"agree": 1, "disagree": 0}, "mean_difference": 0.06, "mean_absolute_difference_as_percent_of_the_mean_size": 0.0, "mean_absolute_difference_in_changes_between_members_as_percent_of_their_mean_size": 4.5}, "PBEsol against r²SCAN": {"on_each_member's_sign": {"agree": 2, "disagree": 0}, "on_each_pair's_order": {"agree": 1, "disagree": 0}, "mean_difference": 0.015, "mean_absolute_difference_as_percent_of_the_mean_size": 0.0, "mean_absolute_difference_in_changes_between_members_as_percent_of_their_mean_size": 0.8}}}, {"quantity": "shift from free MoO2Cl2's Cl bonded to Mo, in eV", "methods_and_checks": ["Plane-wave PAW DFT in VASP 6.6.1, as the difference of total energies with and without a core hole, corrected on a surface for the hole's periodic images. Each functional takes the same structure, which r²SCAN+rVV10 in our DFT code relaxed, mostly from a learned potential's proposal. Each element's binding energies are tied to one measured line, so the functionals' agreement on their size shows little, and it's their changes between members that test them. The runs have a frozen core, and on our test molecules r²SCAN's 2p shifts of Al, Si, P and S were on average 6 to 7% larger than all-electron PySCF's, by up to 0.6 eV, and some metals' were off by as large a share or more. A small shift whose initial- and final-state parts nearly cancel can be off by a larger one. A member with unlike atoms of an element gives the sort that its note names. Unless the quantity names an element, that atom can be of another element from one member to the next, as the one that binds comes first. Outside metals each face has its own zero, its vacuum level, so a change of binding energy between faces includes that of their potentials, and spectra wouldn't show it as it stands. Members can differ in their site and coverage, and their own records have the known errors."], "members": [{"member": "bare hexagonal La₂O₃(0001)", "note": "2p3/2 of Cl in MoO2Cl2, bonded to Mo, and to La of the surface; counted from free MoO2Cl2's Cl bonded to Mo; its own record has a doubt; its sort is unchecked against measurements. Its energy was slow to settle, as La₂O₃'s is without a hole too.", "r²SCAN": -3.34, "HSE06": -3.29, "PBEsol": -3.35}, {"member": "hydroxylated hexagonal La₂O₃(0001), with 10.0 OH per nm²", "note": "2p3/2 of Cl in MoO2Cl2, bonded to Mo, and to La of the surface; counted from free MoO2Cl2's Cl bonded to Mo; its own record has a doubt; its sort is unchecked against measurements. Its energy was slow to settle, as La₂O₃'s is without a hole too.", "r²SCAN": -4.67, "HSE06": -4.68, "PBEsol": -4.66}], "agreement": {"margin": 0.1, "all methods": {"on_each_member's_sign": {"agree": 2, "disagree": 0}, "on_each_pair's_order": {"agree": 1, "disagree": 0}}, "HSE06 against r²SCAN": {"on_each_member's_sign": {"agree": 2, "disagree": 0}, "on_each_pair's_order": {"agree": 1, "disagree": 0}, "mean_difference": 0.02, "mean_absolute_difference_as_percent_of_the_mean_size": 0.7, "mean_absolute_difference_in_changes_between_members_as_percent_of_their_mean_size": 4.5}, "PBEsol against r²SCAN": {"on_each_member's_sign": {"agree": 2, "disagree": 0}, "on_each_pair's_order": {"agree": 1, "disagree": 0}, "mean_difference": 0.0, "mean_absolute_difference_as_percent_of_the_mean_size": 0.2, "mean_absolute_difference_in_changes_between_members_as_percent_of_their_mean_size": 1.5}}}, {"quantity": "O 1s binding energy from the clean face's vacuum level, in eV", "methods_and_checks": ["Plane-wave PAW DFT in VASP 6.6.1, as the difference of total energies with and without a core hole, corrected on a surface for the hole's periodic images. Each functional takes the same structure, which r²SCAN+rVV10 in our DFT code relaxed, mostly from a learned potential's proposal. Each element's binding energies are tied to one measured line, so the functionals' agreement on their size shows little, and it's their changes between members that test them. The runs have a frozen core, and on our test molecules r²SCAN's 2p shifts of Al, Si, P and S were on average 6 to 7% larger than all-electron PySCF's, by up to 0.6 eV, and some metals' were off by as large a share or more. A small shift whose initial- and final-state parts nearly cancel can be off by a larger one. A member with unlike atoms of an element gives the sort that its note names. Unless the quantity names an element, that atom can be of another element from one member to the next, as the one that binds comes first. Outside metals each face has its own zero, its vacuum level, so a change of binding energy between faces includes that of their potentials, and spectra wouldn't show it as it stands. Members can differ in their site and coverage, and their own records have the known errors."], "members": [{"member": "bare hexagonal La₂O₃(0001)", "note": "1s of O in MoO2Cl2, bonded to Mo, and to La of the surface; its own record has a doubt; its sort is unchecked against measurements. Its energy was slow to settle, as La₂O₃'s is without a hole too.", "r²SCAN": 535.43, "HSE06": 535.52, "PBEsol": 535.49}, {"member": "hydroxylated hexagonal La₂O₃(0001), with 10.0 OH per nm²", "note": "1s of O in MoO2Cl2, bonded to Mo, and to La of the surface; its own record has a doubt; its sort is unchecked against measurements. Its energy was slow to settle, as La₂O₃'s is without a hole too.", "r²SCAN": 534.17, "HSE06": 534.23, "PBEsol": 534.26}], "agreement": {"margin": 0.1, "all methods": {"on_each_member's_sign": {"agree": 2, "disagree": 0}, "on_each_pair's_order": {"agree": 1, "disagree": 0}}, "HSE06 against r²SCAN": {"on_each_member's_sign": {"agree": 2, "disagree": 0}, "on_each_pair's_order": {"agree": 1, "disagree": 0}, "mean_difference": 0.075, "mean_absolute_difference_as_percent_of_the_mean_size": 0.0, "mean_absolute_difference_in_changes_between_members_as_percent_of_their_mean_size": 2.4}, "PBEsol against r²SCAN": {"on_each_member's_sign": {"agree": 2, "disagree": 0}, "on_each_pair's_order": {"agree": 1, "disagree": 0}, "mean_difference": 0.075, "mean_absolute_difference_as_percent_of_the_mean_size": 0.0, "mean_absolute_difference_in_changes_between_members_as_percent_of_their_mean_size": 2.4}}}, {"quantity": "shift from free MoO2Cl2's O bonded to Mo, in eV", "methods_and_checks": ["Plane-wave PAW DFT in VASP 6.6.1, as the difference of total energies with and without a core hole, corrected on a surface for the hole's periodic images. Each functional takes the same structure, which r²SCAN+rVV10 in our DFT code relaxed, mostly from a learned potential's proposal. Each element's binding energies are tied to one measured line, so the functionals' agreement on their size shows little, and it's their changes between members that test them. The runs have a frozen core, and on our test molecules r²SCAN's 2p shifts of Al, Si, P and S were on average 6 to 7% larger than all-electron PySCF's, by up to 0.6 eV, and some metals' were off by as large a share or more. A small shift whose initial- and final-state parts nearly cancel can be off by a larger one. A member with unlike atoms of an element gives the sort that its note names. Unless the quantity names an element, that atom can be of another element from one member to the next, as the one that binds comes first. Outside metals each face has its own zero, its vacuum level, so a change of binding energy between faces includes that of their potentials, and spectra wouldn't show it as it stands. Members can differ in their site and coverage, and their own records have the known errors."], "members": [{"member": "bare hexagonal La₂O₃(0001)", "note": "1s of O in MoO2Cl2, bonded to Mo, and to La of the surface; counted from free MoO2Cl2's O bonded to Mo; its own record has a doubt; its sort is unchecked against measurements. Its energy was slow to settle, as La₂O₃'s is without a hole too.", "r²SCAN": -2.96, "HSE06": -2.92, "PBEsol": -2.97}, {"member": "hydroxylated hexagonal La₂O₃(0001), with 10.0 OH per nm²", "note": "1s of O in MoO2Cl2, bonded to Mo, and to La of the surface; counted from free MoO2Cl2's O bonded to Mo; its own record has a doubt; its sort is unchecked against measurements. Its energy was slow to settle, as La₂O₃'s is without a hole too.", "r²SCAN": -4.22, "HSE06": -4.21, "PBEsol": -4.2}], "agreement": {"margin": 0.1, "all methods": {"on_each_member's_sign": {"agree": 2, "disagree": 0}, "on_each_pair's_order": {"agree": 1, "disagree": 0}}, "HSE06 against r²SCAN": {"on_each_member's_sign": {"agree": 2, "disagree": 0}, "on_each_pair's_order": {"agree": 1, "disagree": 0}, "mean_difference": 0.025, "mean_absolute_difference_as_percent_of_the_mean_size": 0.7, "mean_absolute_difference_in_changes_between_members_as_percent_of_their_mean_size": 2.4}, "PBEsol against r²SCAN": {"on_each_member's_sign": {"agree": 2, "disagree": 0}, "on_each_pair's_order": {"agree": 1, "disagree": 0}, "mean_difference": 0.005, "mean_absolute_difference_as_percent_of_the_mean_size": 0.4, "mean_absolute_difference_in_changes_between_members_as_percent_of_their_mean_size": 2.4}}}, {"quantity": "shift from the substrate's own line, of a surface atom that the species has changed, in eV", "methods_and_checks": ["Plane-wave PAW DFT in VASP 6.6.1, as the difference of total energies with and without a core hole, corrected on a surface for the hole's periodic images. Each functional takes the same structure, which r²SCAN+rVV10 in our DFT code relaxed, mostly from a learned potential's proposal. Each element's binding energies are tied to one measured line, so the functionals' agreement on their size shows little, and it's their changes between members that test them. The runs have a frozen core, and on our test molecules r²SCAN's 2p shifts of Al, Si, P and S were on average 6 to 7% larger than all-electron PySCF's, by up to 0.6 eV, and some metals' were off by as large a share or more. A small shift whose initial- and final-state parts nearly cancel can be off by a larger one. A member with unlike atoms of an element gives the sort that its note names. Unless the quantity names an element, that atom can be of another element from one member to the next, as the one that binds comes first. Outside metals each face has its own zero, its vacuum level, so a change of binding energy between faces includes that of their potentials, and spectra wouldn't show it as it stands. Members can differ in their site and coverage, and their own records have the known errors."], "members": [{"member": "bare hexagonal La₂O₃(0001)", "note": "1s of surface O bonded to 3 La, and to Mo of the species; its own record has a doubt; its sort is unchecked against measurements. Its energy was slow to settle, as La₂O₃'s is without a hole too.", "r²SCAN": 1.77, "HSE06": 1.87, "PBEsol": 1.63}, {"member": "hydroxylated hexagonal La₂O₃(0001), with 10.0 OH per nm²", "note": "1s of surface O bonded to 3 La, and to Mo of the species; its own record has a doubt; its sort is unchecked against measurements. Its energy was slow to settle, as La₂O₃'s is without a hole too.", "r²SCAN": 1.78, "HSE06": 1.88, "PBEsol": 1.66}], "agreement": {"margin": 0.1, "all methods": {"on_each_member's_sign": {"agree": 2, "disagree": 0}, "on_each_pair's_order": {"agree": 0, "disagree": 0, "too_close_to_tell": 1}}, "HSE06 against r²SCAN": {"on_each_member's_sign": {"agree": 2, "disagree": 0}, "on_each_pair's_order": {"agree": 0, "disagree": 0, "too_close_to_tell": 1}, "mean_difference": 0.1, "mean_absolute_difference_as_percent_of_the_mean_size": 5.6, "mean_absolute_difference_in_changes_between_members_as_percent_of_their_mean_size": null}, "PBEsol against r²SCAN": {"on_each_member's_sign": {"agree": 2, "disagree": 0}, "on_each_pair's_order": {"agree": 0, "disagree": 0, "too_close_to_tell": 1}, "mean_difference": -0.13, "mean_absolute_difference_as_percent_of_the_mean_size": 7.3, "mean_absolute_difference_in_changes_between_members_as_percent_of_their_mean_size": null}}}]}